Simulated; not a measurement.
{"material": "amorphous Si₅₂Al₄₈ oxynitride with 20% N", "family": "silicate glasses and oxynitrides", "design": {"base": "Si", "second": "Al", "second_percent": 48, "third": null, "third_percent": 0, "fourth": null, "fourth_percent": 0, "nitrogen": 20}, "nominal_atomic_percent": {"Al": 18.46, "N": 12.31, "O": 49.23, "Si": 20.0}, "method": "The learned potential PET-MAD-S 1.6 cooled 6 melts of about 98 atoms (starting temperature 3900 to 4300 K) at 85 to 95 K/ps, with its pressure corrected to DFT's, to 45% of their starting temperature, and then to 300 K in a few ps. r²SCAN+rVV10 then relaxed each glass's atoms and volume at 0 K. Springs kept the hot anions from pairing. So fast a quench leaves more disorder than a real glass has, and the composition may really crystallise or unmix. VASP then calculated the cells in r²SCAN+rVV10 at one k-point, without spin. A cell counts as relaxed if no force is over 0.15 eV/Å. A learned potential proposes how the ions follow a strain or a field, and directions in which it slides are pinned. That can leave one cell's modulus a fifth too high. The moduli are Voigt's averages, an upper bound. Neighbours are counted within 1.32 times the cation's usual distance to its three nearest anions, and their means are over the cations. The mean bond length averages each kind of bond's median. The formation energy is from the elements' crystals and molecules, whose runs had their own cutoff and k-meshes, with no correction. The electrons' responses are plain r²SCAN's. The spectrum is of independent electrons on a finer mesh, with the empty bands raised by HSE06's shift. Tauc's line is fitted where α is 30,000 to 200,000 per cm, and no gap is given where it ends well below the cells' lowest transitions. The index is at 633 nm, from ε∞ in a finite field, with that spectrum's dispersion.", "check_against_measurements": {"summary": "Against measurements on dense films and bulk glasses of oxides and oxynitrides, this method's mean error, and its root-mean-square error in a change, were: density 1% low and 5% (45 cases); Young's modulus 18% low and 21% (29 cases); index 1% high and 3% (34 cases); dielectric constant κ 3% low and 37% (76 cases); Tauc gap 13% low and 23% (31 cases, and 1 with no value). Over amorphous materials of all sorts, they were 1% high and 2% for 50 bond lengths, and 1% high and 13% for 53 coordination numbers. No formation energy or thermal conductivity was compared.", "properties": {"density": {"bar": "met", "least_change_taken_as_resolved": "12%"}, "Young's modulus": {"bar": "missed, with an error in a change of 21% (23% among films), against a bar of 11% and 64% for predicting no change", "least_change_taken_as_resolved": "26%"}, "refractive index": {"bar": "missed, with an error in a change of 4.1% among films, against a bar of 3.5% and 19% for predicting no change", "least_change_taken_as_resolved": "7%"}, "dielectric constant κ": {"bar": "missed, with an error in a change of 37% (45% among films), against a bar of 15% and 90% for predicting no change", "least_change_taken_as_resolved": "57%"}, "Tauc gap": {"bar": "missed, with an error in a change of 23%, against a bar of 9% and 39% for predicting no change", "least_change_taken_as_resolved": "26%"}, "mean bond length": {"bar": "missed, with an error in a change of 2.7% among films, against a bar of 2% and 22% for predicting no change", "least_change_taken_as_resolved": "4%"}, "mean coordination number": {"bar": "missed, with an error in a change of 13% (15% among films), against a bar of 10% and 69% for predicting no change", "least_change_taken_as_resolved": "17%"}}}, "density_g_per_cm3": {"mean": 2.785, "standard_error": 0.026, "cells": 6}, "youngs_modulus_gpa": {"mean": 122.759, "standard_error": 5.168, "cells": 6}, "refractive_index": {"mean": 1.668, "standard_error": 0.01, "cells": 4}, "static_dielectric_constant": {"mean": 6.678, "standard_error": 0.217, "cells": 4}, "tauc_gap_ev": {"mean": 5.51, "standard_error": 0.2, "cells": 4}, "mean_coordination": {"mean": 4.191, "standard_error": 0.024, "cells": 6}, "mean_bond_length_angstrom": {"mean": 1.739, "standard_error": 0.005, "cells": 6}, "formation_energy_ev_per_atom": {"mean": -2.625, "standard_error": 0.003, "cells": 6}, "reuss_lower_bound_on_youngs_modulus_gpa": 103.421, "neighbours": {"Al": {"N": {"number": 0.833, "median_distance_angstrom": 1.86}, "O": {"number": 3.546, "median_distance_angstrom": 1.812}}, "N": {"Al": {"number": 1.25, "median_distance_angstrom": 1.86}, "Si": {"number": 1.889, "median_distance_angstrom": 1.712}}, "O": {"Al": {"number": 1.33, "median_distance_angstrom": 1.812}, "Si": {"number": 1.16, "median_distance_angstrom": 1.634}}, "Si": {"N": {"number": 1.162, "median_distance_angstrom": 1.712}, "O": {"number": 2.855, "median_distance_angstrom": 1.634}}}, "spectrum": {"note": "Near and below the gap it includes the defect states that so fast a quench leaves.", "photon_energy_ev": [4.5, 5.0, 5.5, 6.0, 6.5, 7.0, 7.5, 8.0, 8.5], "epsilon_2": [0.0, 0.011, 0.039, 0.091, 0.185, 0.348, 0.586, 0.873, 1.224]}, "notes_on_the_results": {"remarks": ["HSE06's highest filled and lowest empty levels at Γ, which may be a defect's, lie 4.69, 4.71, 4.33, 4.73 eV apart in the cells. It puts the six levels on each side of the gap 0.99 eV further apart, on average, than r²SCAN does.", "Tauc's line is fitted to the cells' mean r²SCAN spectrum of independent electrons, raised by that much, where α is 30,000 to 200,000 cm⁻¹. α first reaches 10,000 cm⁻¹ at 5.80 eV and 100,000 cm⁻¹ at 7.45 eV.", "The cells' own indices are 1.660, 1.669, 1.696, 1.647, and those cells' mean density is 2.779 g/cm³."]}, "run_times": ["melt and quench on the learned potential PET-MAD-S 1.6 (with VASP's single points, to correct its pressure), 6 runs (96 to 99 atoms): 6,358 to 6,654 s each on 4 vCPUs (AMD EPYC).", "r²SCAN+rVV10 relaxation in VASP, 6 runs (96 to 99 atoms): 210 to 625 s each on 16 vCPUs (AMD EPYC, Intel Xeon).", "r²SCAN response to a field in VASP, 4 runs (96 to 99 atoms): 762 to 1,176 s each on 16 vCPUs (AMD EPYC).", "r²SCAN+rVV10 force constants in VASP, 4 runs (96 to 99 atoms): 325 to 838 s each on 16 vCPUs (AMD EPYC, Intel Xeon).", "r²SCAN+rVV10 elastic constants in VASP, 6 runs (96 to 99 atoms): 474 to 1,019 s each on 16 vCPUs (AMD EPYC, Intel Xeon).", "HSE06 levels in VASP, 4 runs (96 to 99 atoms): 83 to 252 s each on 16 vCPUs (AMD EPYC).", "r²SCAN optical spectrum in VASP, 4 runs (96 to 99 atoms): 350 to 772 s each on 16 vCPUs (AMD EPYC)."]}